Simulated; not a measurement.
{"formula": "Zr3Rh4Ge4", "space_group": "Immm", "property": "relaxed structure and formation energy", "method": {"name": "r²SCAN", "program": "dft", "known_error": "On alloys and other crystals with few anions or none in our tests, it missed measured formation enthalpies by 0.05 eV per atom and volumes by 1.5% on average. Its competing phases and elements may have used any of our builds. Put on one zero, their energies agreed within 0.13 meV per atom in nine of ten, but about one magnetic run in fifty ended in another state."}, "notes": ["A learned potential took the relaxation's first steps, and DFT finished it. No distortion of lower symmetry was looked for, except any that an order of spins or orbitals brings, so the crystal may be unstable against one.", "The hull is built from a list of measured and predicted phases of these elements, in the same method. Most of those were relaxed by a learned potential and then loosely by DFT, which in a few left the potential's cell as it was.", "In our tests the cohesive energies of 22 transition metals missed by 0.4 eV per atom on average, and a compound carries its elements' errors in proportion.", "The states at the Fermi level are averaged over about 0.1 eV.", "A label such as Zr1 counts that element's sites, in the structure's order.", "The formation energy is relative to ω-Zr (lower in r²SCAN than its usual form), fcc Rh and diamond Ge.", "Our list of phases has no other structure of this formula, so none was compared."], "values": {"formation_energy_eV_per_atom": -0.902, "energy_above_hull_meV_per_atom": 25, "cohesive_energy_eV_per_atom": 5.84, "band_gap_eV": 0.0, "states_at_fermi_level_per_eV_per_atom": 0.52, "unenhanced_sommerfeld_coefficient_mJ_per_K2_per_mol_of_atoms": 1.24, "density_g_per_cm3": 8.93, "volume_Å3_per_atom": 16.5, "magnetic_order": "none", "dimensions_of_bonding": 3, "is_polar": false, "nearest_neighbours_Å": {"Rh–Ge": 2.43, "Zr–Ge": 2.88}, "neighbours": {"Zr1": "6 Ge (2 at 2.88 and 4 at 2.89 Å) and 8 Rh at 3.35 Å", "Zr2": "6 Ge (2 at 2.88 and 4 at 2.91 Å), 6 Rh (4 at 2.92 and 2 at 3.03 Å) and 1 Zr at 3.33 Å", "Rh": "4 Ge (1 at 2.43, 2 at 2.48 and 1 at 2.53 Å), 3 Rh (1 at 2.84 and 2 at 2.88 Å) and 5 Zr (2 at 2.92, 1 at 3.03 and 2 at 3.35 Å)", "Ge1": "2 Rh at 2.43 Å (146° apart), 1 Ge at 2.72 Å and 6 Zr (2 at 2.89 and 4 at 2.91 Å)", "Ge2": "6 Rh (4 at 2.48 and 2 at 2.53 Å) and 3 Zr at 2.88 Å"}, "lowest_mixture_of_other_formulas": [{"formula": "Zr4Rh7Ge6", "space_group": "Im-3m", "share_of_atoms": 0.618, "formation_energy_eV_per_atom": -0.913, "structure_is_by_analogy": true}, {"formula": "ZrRhGe", "space_group": "Pnma", "share_of_atoms": 0.327, "formation_energy_eV_per_atom": -1.005, "structure_is_from": "the Materials Project"}, {"formula": "ZrGe2", "space_group": "Cmcm", "share_of_atoms": 0.054, "formation_energy_eV_per_atom": -0.625, "structure_is_from": "the Materials Project"}], "energy_above_that_mixture_meV_per_atom": 25}, "structure": {"cell": {"a": 3.909, "b": 6.97, "c": 13.325}, "sites": [["Zr", "2a", 0, 0, 0], ["Zr", "4j", 0.5, 0, 0.3749], ["Rh", "8l", 0, 0.296, 0.3255], ["Ge", "4h", 0, 0.1953, 0.5], ["Ge", "4i", 0, 0, 0.2162]], "relaxed_in": "r²SCAN", "before_relaxation": {"source": "a calculated one from the Alexandria database", "space_group": "Immm", "cell": {"a": 3.931, "b": 7.031, "c": 13.415}, "sites": [["Zr", "2a", 0, 0, 0], ["Zr", "4j", 0.5, 0, 0.376], ["Rh", "8l", 0, 0.2966, 0.3257], ["Ge", "4h", 0, 0.1954, 0.5], ["Ge", "4i", 0, 0, 0.2167]]}}, "notes_on_the_results": {"notes": ["No lower state came from starting with parallel or opposed spins."]}, "run_times": {"relaxation_and_ground_state": ["The learned potential PET-MAD, first guess at the structure, which DFT may not use (11 atoms): 10 s on 4 vCPUs (AMD EPYC).", "r²SCAN single point, 8 runs (11 atoms): from 12 s (192 k-points, light settings) to 27 s (540 k-points) on 4 vCPUs (AMD EPYC), summing to 2.4 min.", "r²SCAN single point, 4 runs (22 atoms, spin-polarised, light settings): from 15 s (96 k-points) to 24 s (144 k-points) on 16 vCPUs (AMD EPYC), summing to 79 s.", "r²SCAN relaxation (11 atoms, 240 k-points, 6 steps): 11 s on 16 vCPUs (AMD EPYC).", "r²SCAN single point with band energies (11 atoms, 240 k-points, bands at 210 k-points): 13 s on 16 vCPUs (AMD EPYC).", "Together these used 38 vCPU-minutes."]}}